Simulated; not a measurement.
{"formula": "K2AgRhBr6", "space_group": "P-3m1", "property": "refractive index and optical absorption", "method": {"name": "r²SCAN+rVV10 by independent particles, moved to HSE06's gap, without excitons, local fields, phonons or spin–orbit coupling", "program": "dft", "known_error": "In our tests on 54 crystals with direct gaps over 1.2 eV, it missed the refractive index measured below the gap by 3% on average, while Abbe numbers were about a quarter too high, and absorption near the edge was often only half the measured."}, "notes": ["The onsets share the error of HSE06's gap. In our tests on 13 compounds of Ru, Rh or Os without moments, to which it gave under 2.3 eV, HSE06's gap was always wider than the measured one, by 0.35 eV on average.", "The remaining notes are on the crystal's structure and ground state.", "r²SCAN+rVV10 puts Cu's and Ag's filled d levels too high, so such a compound's gap is typically 1 to 2 eV too narrow, and can close."], "structure": {"cell": {"a": 7.201, "c": 6.762}, "sites": [["K", "2d", "1/3", "2/3", 0.314], ["Ag", "1a", 0, 0, 0], ["Rh", "1b", 0, 0, 0.5], ["Br", "6i", 0.1645, 0.8355, 0.713]], "relaxed_in": "r²SCAN+rVV10", "starting_structure": "a calculated one, made by putting other elements into a structure from the Materials Project or the Crystallography Open Database and relaxing it with the learned potential PET-OMat"}, "values": {"refractive_index_at_long_wavelengths": 1.99, "electronic_permittivity": 3.96, "refractive_index_at_589_nm": 2.11, "refractive_index_at_589_nm_by_polarisation": {"across c": 2.12, "along c": 2.09}, "birefringence_at_long_wavelengths": 0.005, "birefringence_at_589_nm": 0.03, "abbe_number": null, "onset_of_direct_absorption_at_1_per_μm_eV": 2.48, "onset_above_band_gap_eV": 0.22, "onset_of_direct_absorption_at_10_per_μm_eV": 3.18, "direct_absorption_at_589_nm_per_μm": 0, "efficiency_of_an_ideal_solar_cell_0.5_μm_thick_by_direct_absorption_percent": 11.8}, "ground_state": {"method": "r²SCAN+rVV10", "program": "dft", "energy_above_hull_meV_per_atom": 33, "magnetic_order": "none"}, "notes_on_the_results": {"notes": ["Every transition is moved up by 1.01 eV, which makes the least direct gap 2.35 eV, as in HSE06. The band gap in HSE06 is 2.26 eV, and without phonons nothing is absorbed between the two.", "The transition across r²SCAN+rVV10's least direct gap, at M, is forbidden or nearly so: its Kane energy 2|p|²/m is under 0.01 eV. No transition at that point up to 3.0 eV higher has a mean Kane energy of 1 eV.", "Some polarisation reaches 1 per μm at 2.46 eV, and at 2.87 eV all of them do, a spread of 0.41 eV. By axis, it is first reached at 2.46 eV across c and 2.87 eV along c.", "Up to 9 eV, the mean ε₂, smoothed by 0.1 eV, has peaks of 1.2 at 3.2 eV, 3.9 at 4.2 eV and 3.3 at 6.3 eV.", "The mean index rises by 0.1615 from 656 to 486 nm, for an Abbe number of 6.9, which doesn't count, since the crystal absorbs at or near those wavelengths.", "Sunlight (AM1.5G) offers 9.5 mA/cm² above the band gap of 2.26 eV, of which a film 500 nm thick on a mirror, with no reflection at its front, absorbs 6.6 by direct transitions. With only the radiative loss of a perfect absorber with that gap, a film's efficiency would be 11.8%."]}, "run_times": {"this_property": ["HSE06 single point with band energies (10 atoms, 4×4×4 k-mesh, bands at 2 k-points): 46 s on 16 vCPUs (Intel Xeon).", "r²SCAN+rVV10 single point with independent-particle optics (10 atoms, 4×4×4 k-mesh, 107 bands, k·p interpolation between the k-points): 18 s on 4 vCPUs (AMD EPYC 9R45).", "r²SCAN+rVV10 single point with independent-particle optics (10 atoms, 4×4×4 k-mesh, 1 k-point for the optics, 22 empty bands): 24 s on 4 vCPUs (Intel Xeon 6975P-C).", "Together these used 15 vCPU-minutes."]}}